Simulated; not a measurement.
{"property": "capture of carriers at a defect's level", "host": "monoclinic HfO₂", "formula": "HfO2", "space_group": "P2_1/c", "defect": "Sn on a site of Hf next to Ti on a site of Hf", "symbol": "Sn_Hf–Ti_Hf", "level": "(+1/0)", "series": ["Capture at the levels of Sn_Hf–Ti_Hf in monoclinic HfO₂", "Capture at the (+1/0) level of Sn_Hf in monoclinic HfO₂, alone and with a neighbouring defect", "Capture at the (+1/0) level of Ti_Hf in monoclinic HfO₂, alone and with a neighbouring defect"], "method": "Every value is calculated by DFT, and not measured, in our plane-wave PAW DFT code. Each is under its method's name: the screened hybrid HSE06; DD-r²SCAN, which is r²SCAN with a share of 1/ε∞ = 0.22 of unscreened exact exchange; the middle-range hybrid HISS; or plain r²SCAN, whose gap is too narrow. The cell has 144 sites, on r²SCAN's lattice, with one mean-value k-point and smooth cutoffs centred on 510 eV (HSE06 and HISS) and 540 eV (DD-r²SCAN and r²SCAN). Each charge's start came from a search of many sites, shapes and spins in r²SCAN and HSE06, on an earlier build. HSE06 relaxed those starts. To find two states that a downhill path joins, one charge's structure is then given the other charge and relaxed. Each method relaxed both states at those spins, and followed each along the line through the minima, with closed shells kept unpolarised. Lower electronic states were searched for at both minima's structures, and not at the other points. The points take a looser SCF tolerance than the default, which moved a test's energy by under 0.2 meV. Where the carrier leaves its orbital on the defect, the difference of the two curves is extended as a straight line. Levels have Kumagai and Oba's correction (Phys. Rev. B 89, 195205), and count from that method's own band edges. The ions beyond the cell are added, as a second vibration that a point charge displaces, to the relaxation energies, Huang–Rhys factors, light, barriers and cross-sections. Cross-sections follow Alkauskas, Yan and Van de Walle (Phys. Rev. B 90, 075202), on each method's anharmonic curves. All take HSE06's electron–phonon coupling with the bands within 26 meV of the edge, uncorrected for the cell's charge, and a point charge's Sommerfeld factor at HSE06's harmonic mean mass. That analysis is by our own code. There is no spin–orbit coupling, dispersion term, vibrational entropy or narrowing of the gap by vibrations.", "lab_check": {"result": "This kind missed most of the marks that were set before it was compared with measurements. Only its levels passed. The figures are HSE06's, mostly for Si, Ge and GaN, and no gate oxide or silicon nitride was checked.", "levels": "Passed in HSE06 and DD-r²SCAN, and missed in the other two. 55 of 57 were found, and missed by 0.13 eV on average (10% of the gap), and by up to 0.67. DD-r²SCAN's missed by 0.13, HISS's by 0.18 and r²SCAN's by 0.28. Differences within a host missed by 0.14 eV, which is 90% of their mean size, though those over 0.2 eV had the right sign in 93% of pairs. The only three in oxides (Ga₂O₃ and ZnO) were all about 0.4 eV too shallow (34 to 71% of their depth). HSE06's gaps of GaN and AlN are 8% too narrow, and the other hybrids' 5 to 16% too wide. Oxides' gaps may be further off.", "relaxation_energies": "Missed. 20 were too large by 0.17 eV on average (53% of the measured mean), as an offset and not a factor, and the other hybrids' were larger still. In GaN about 0.07 eV of that comes from how the measured ones are defined. Changes within a host were good to 28%, and those over 0.1 eV had the right sign in 96% of pairs. Ten phonon energies were 37% too low, largely as they leave out the ions beyond the cell.", "light": "Missed. All 16 energies were too low, by 0.45 eV on average (17%; DD-r²SCAN's missed by 12% and HISS's by 11%) and by up to 1.3 in ZnO, though changes over 0.2 eV within a host all had the right sign. Ten widths in GaN were within 11% on average, but their order was unreliable.", "cross_sections": "Missed badly. 30 of 44 got a value. The 16 that release under three times their relaxation energy were off by a median factor of 10, and by up to 10⁵. The other 14 were off by a median factor of about 6,000, and by up to 10¹⁰ or more, nearly all too low, as were all 7 at attractive centres.", "barriers": "Missed. The cross-sections' own had a value for only 11, which missed by 0.02 eV on average, or as much as their size. Of the 16 classical barriers on the curves, 8 were under 0.1 eV, and the rest were 0.12 to 2.3 eV. So a high barrier or a small cross-section here doesn't show that the real capture is slow."}, "known_error": "A random sample, of 69 levels of 25 defects, was repeated in HSE06 in a cell about twice as large, at one k-point. In gaps over 2 eV the levels moved by 0.3% of the gap on average, the relaxation energies by 1.5% of their mean and the barriers by 5% of theirs. In narrower gaps those were 1.3%, 7% and 27%, the last mostly in a few cases. Cross-sections typically moved under twofold, but at worst by over 10⁵ (in Ge). By the later, fuller set of those repeats, about one in nine distances between the minima, and one in seven Huang–Rhys factors, moved by 10% or more. Searching 26 crossings in all coordinates changed their barriers by about 20% of their mean, and lowered 5 by over 0.1 eV. In a small cell, VASP's HSE06 repeated 172 sums of the two relaxation energies to 0.3% of their mean in the wider gaps, and to 0.5% in the narrower. In one more it ended in another electronic state, and was 55% higher. A barrier that rests on an extended curve is rough. Searching 61 defects again, with three times the random moves, found a lower state at 7 of their 183 stable charges (4%).", "definitions": "Q is the mass-weighted distance along the straight line from the higher charge's minimum (x = 0) to the lower's (x = 1). A charge's relaxation energy is its energy at the other's structure above its own minimum. Its phonon energy is from the cell's curvature along Q about that minimum, and its Huang–Rhys factor counts the phonons in its relaxation. A barrier on the curves is the least classical energy at which the two states meet, with the carrier at its band's edge. Tunnelling or a crossing off the line can make a real activation energy far lower, and a repulsive centre's field adds to it. Marcus's is (released − λ)²/4λ, for the mean relaxation energy λ, where the two are within twofold. A capture is inverted if it releases more than the final charge's relaxation energy. Light's energies are vertical ones, between the level and that band's edge. They're given where they lie in the gap and both charges keep the carrier on the defect, and don't show that it glows. A width is at half height, for a Gaussian. It takes one vibration along the line for all those in the cell, and so is narrower than they would give wherever soft and stiff ones both take part. A cross-section is for direct capture by many phonons alone, into one final structure, and is the coefficient over √(3kT/m), with the density-of-states mass. It leaves out capture through excited or hydrogen-like states, other vibrations, Auger capture and light, so a real one can be far larger. The carrier is taken to be in its band, though many oxides trap holes by themselves. A host's atom between the sites, with an empty site beside it, has sometimes just swung aside by about 1 Å, with its bonds whole. A small v is a vacancy.", "notes_with_values_in_HSE06_unless_they_name_another_method": ["In this host HSE06 traps a hole with no defect, about 0.11 eV from its band's edge. So a defect binds one only by as much as its level is deeper than that.", "Some of these results are doubtful; see the notes after them."], "band_gap_eV": {"HSE06": 5.72, "DD-r²SCAN": 6.58, "HISS": 6.58, "r²SCAN": 4.59}, "level_above_valence_band_eV": {"HSE06": 0.37, "DD-r²SCAN": 0.85, "HISS": 0.88}, "distance_between_the_minima_u½Å": {"HSE06": 2.8, "DD-r²SCAN": 2.94, "HISS": 3.05}, "longest_move_of_an_atom_Å": {"HSE06": 0.19, "DD-r²SCAN": 0.2, "HISS": 0.2}, "part_of_each_relaxation_energy_from_ions_beyond_the_cell_eV": 0.28, "states": [{"charge": 1, "net_spin_μB": 1, "structure_in_HSE06": "One Sn lies on a 7-fold site of Hf, with 7 O at 2.02 to 2.37 Å. One Ti lies on a 7-fold site of Hf, with 7 O at 1.88 to 2.23 Å. Those two atoms are 3.39 Å apart.", "relaxation_is_a_rough_one_from_an_extended_curve_in": "HSE06, DD-r²SCAN and HISS", "relaxation_energy_eV": {"HSE06": 1.09, "DD-r²SCAN": 1.15, "HISS": 1.4}, "phonon_energy_meV": {"HSE06": 31, "DD-r²SCAN": 32, "HISS": 33}, "Huang_Rhys_factor": {"HSE06": 30.0, "DD-r²SCAN": 31.0, "HISS": 38.0}}, {"charge": 0, "net_spin_μB": 0, "structure_in_HSE06": "One Sn lies on a 7-fold site of Hf, with 7 O at 2.01 to 2.45 Å. One Ti lies on a 7-fold site of Hf, with 7 O at 1.87 to 2.33 Å. Those two atoms are 3.20 Å apart.", "relaxation_energy_eV": {"HSE06": 1.29, "DD-r²SCAN": 1.39, "HISS": 1.49}, "phonon_energy_meV": {"HSE06": 34, "DD-r²SCAN": 34, "HISS": 34}, "Huang_Rhys_factor": {"HSE06": 33.0, "DD-r²SCAN": 36.0, "HISS": 39.0}}], "electron_capture": {"reaction": "Sn_Hf–Ti_Hf(+1) + e⁻ → Sn_Hf–Ti_Hf(0)", "centre": "attractive", "energy_released_eV": {"HSE06": 5.35, "DD-r²SCAN": 5.73, "HISS": 5.7}, "barrier_on_the_curves_eV": {"HSE06": "over 2.5", "DD-r²SCAN": "over 2.5", "HISS": "over 2.5"}, "Marcus's_barrier_eV": {"HSE06": "over 2.5", "DD-r²SCAN": "over 2.5", "HISS": "over 2.5"}, "emitted_light_eV": {"HSE06": 4.06, "DD-r²SCAN": 4.35, "HISS": 4.21}, "its_width_at_0_K_eV": {"HSE06": 0.56, "DD-r²SCAN": 0.57, "HISS": 0.58}, "doubts_on_the_cross_section": "In HSE06 the capture releases over three times its relaxation energy, where one vibration gives far too little, and other routes usually take over. An attractive centre often captures much faster through its hydrogen-like states.", "direct_multiphonon_cross_section_at_300_K_cm²": {"HSE06": "under 1e-24", "DD-r²SCAN": "under 1e-24", "HISS": "under 1e-24"}, "in_HSE06": {"coupling_eV_per_u½Å": 0.0048, "coupling_taken_at": "Sn_Hf–Ti_Hf(+1)", "Sommerfeld_factor_at_300_K": 10.0}}, "hole_capture": {"reaction": "Sn_Hf–Ti_Hf(0) + h⁺ → Sn_Hf–Ti_Hf(+1)", "centre": "neutral", "energy_released_eV": {"HSE06": 0.37, "DD-r²SCAN": 0.85, "HISS": 0.88}, "barrier_rests_on_an_extended_curve_in": "HSE06, DD-r²SCAN and HISS", "barrier_on_the_curves_eV": {"DD-r²SCAN": 0.03, "HISS": 0.05}, "Marcus's_barrier_eV": {"HSE06": 0.14, "DD-r²SCAN": 0.04, "HISS": 0.06}, "absorbed_light_that_frees_the_carrier_eV": {"HSE06": 1.66, "DD-r²SCAN": 2.23, "HISS": 2.37}, "doubts_on_the_cross_section": "A value over 1.4e-14 cm² passes what s-wave scattering allows at 300 K, so it only shows that the capture is very fast.", "direct_multiphonon_cross_section_at_300_K_cm²": {"HSE06": 8.5e-16, "DD-r²SCAN": 5.4e-14, "HISS": 1.7e-14}, "its_range_among_the_hybrids_in_decades": 1.8, "in_HSE06": {"coupling_eV_per_u½Å": 0.064, "coupling_taken_at": "Sn_Hf–Ti_Hf(+1)", "Sommerfeld_factor_at_300_K": 1.0, "coefficient_at_300_K_cm³_per_s": 5.6e-09, "cross_section_cm²": {"150 K": 1.7e-16, "450 K": 2e-15}, "its_activation_energy_near_300_K_eV": 0.06}}, "agreement_between_methods": {"the_level_lies": {"in the gap's lower half": "HSE06, DD-r²SCAN and HISS"}, "the_lower_barrier_on_the_curves_is": {"the hole's": "HSE06, DD-r²SCAN and HISS"}, "the_electron's_capture_is": {"inverted": "HSE06, DD-r²SCAN and HISS"}, "the_hole's_capture_is": {"not inverted": "HSE06, DD-r²SCAN and HISS"}, "range_of_λ_among_the_hybrids_as_percent_of_its_mean": 20}, "atoms_in_HSE06": {"orbital_that_takes_the_carrier": "By Löwdin's projections at x = 0.5 and one k-point, which can make like atoms differ, it has 59% on O6 (mostly p) and 10% on O1 (mostly p), and 4% on the half of the atoms that is furthest from the defect.", "bonds_and_near_distances_that_change_most_Å_from_+1_to_0": ["Hf1–O6 2.234 → 2.089", "O8–Ti1 2.099 → 2.236", "O6–Sn1 2.271 → 2.138", "O6–Ti1 2.051 → 1.923", "O2–Ti1 1.966 → 2.088", "O15–Hf1 2.129 → 2.251"], "columns": "atom | place at x = 0, in Å from the defect's middle | move to x = 1, in Å | moments at x = 0 and 1, in μB | Bader charges likewise", "nearest_atoms": ["Sn1 | -1.27 0.23 -1.10 | 0.01 0.04 0.06 | 0.01 0.00 | 2.62 2.62", "Ti1 | 1.27 -0.23 1.10 | -0.18 0.06 -0.01 | -0.02 0.00 | 2.42 2.43", "O1 | 0.00 -1.44 1.76 | 0.01 -0.10 0.01 | 0.09 0.00 | -1.24 -1.28", "O2 | 2.68 -1.21 0.15 | -0.03 0.02 -0.01 | 0.00 0.00 | -1.34 -1.37", "O3 | -0.18 1.79 -1.78 | 0.00 0.00 -0.06 | 0.02 0.00 | -1.33 -1.35", "O4 | 0.46 -0.77 -0.73 | -0.01 0.00 -0.01 | 0.00 0.00 | -1.29 -1.29", "O5 | 1.79 1.25 2.43 | -0.03 0.03 -0.01 | 0.00 0.00 | -1.36 -1.37", "O6 | -0.41 0.93 0.88 | -0.06 -0.01 -0.05 | 0.78 0.00 | -0.81 -1.29", "O7 | -1.96 -1.12 -2.51 | 0.00 0.03 0.02 | 0.00 0.00 | -1.38 -1.38", "O8 | 2.29 -1.18 2.67 | -0.01 0.01 0.03 | 0.00 0.00 | -1.37 -1.38", "O9 | -2.74 1.40 -0.12 | -0.06 -0.01 -0.04 | 0.00 0.00 | -1.39 -1.39", "O10 | -2.36 -1.21 0.09 | -0.02 -0.02 0.01 | 0.00 0.00 | -1.39 -1.39", "O11 | 2.19 1.39 -0.12 | 0.03 0.04 -0.03 | 0.02 0.00 | -1.38 -1.39", "O12 | -2.48 1.38 -2.78 | -0.02 0.03 -0.03 | 0.00 0.00 | -1.39 -1.39", "Hf1 | -1.81 2.54 1.54 | 0.09 -0.08 -0.04 | 0.01 0.00 | 2.77 2.77", "O13 | -1.02 1.80 3.37 | 0.01 0.02 0.02 | 0.02 0.00 | -1.35 -1.36", "O14 | -0.03 3.49 1.73 | 0.00 0.06 0.05 | 0.04 0.00 | -1.34 -1.36", "O15 | -2.83 4.01 2.70 | 0.00 0.00 0.00 | 0.00 0.00 | -1.40 -1.41"]}, "curves_in_HSE06": {"columns": "x | Q in u½Å | the cell's energy in eV above its own minimum, of Sn_Hf–Ti_Hf(+1) | of Sn_Hf–Ti_Hf(0). Brackets mark a point that the curve leaves out, as one charge's electrons are changing their state there or before it, and a dash one that wasn't obtained.", "points": ["-1.64 | -4.59 | 2.606 | 6.657", "-1.21 | -3.40 | 1.405 | 4.729", "-0.81 | -2.26 | 0.608 | 3.184", "-0.41 | -1.15 | 0.155 | 1.974", "0.00 | 0.00 | 0.000 | 1.009", "0.25 | 0.70 | 0.053 | 0.575", "0.50 | 1.40 | 0.198 | 0.259", "0.75 | 2.10 | (0.370) | 0.066", "1.00 | 2.80 | (0.402) | 0.000", "1.37 | 3.83 | (0.536) | 0.147", "1.73 | 4.86 | (0.973) | 0.611", "2.10 | 5.88 | (1.746) | 1.413", "2.47 | 6.93 | (2.917) | 2.616"]}, "host_crystal": {"primitive_cell_Å": ["5.1136 0.0000 -0.0068", "0.0000 5.1816 0.0000", "-0.8647 0.0000 5.2237"], "supercell_matrix": [[-1, 2, -1], [1, 2, 1], [2, -1, -1]], "nearest_image_Å": 12.4, "means_over_directions_in_r²SCAN": {"optical_permittivity": 4.55, "static_permittivity": 17.6, "mean_longitudinal_optical_phonon_meV": 83}, "masses_of_one_band_and_valley_in_HSE06": {"electron": {"density_of_states": 1.6, "harmonic_mean": 1.3}, "hole": {"density_of_states": 3.1, "harmonic_mean": 2.7}}}, "notes_on_the_results": {"notes_with_values_in_HSE06_unless_they_name_another_method": ["In r²SCAN a carrier spread over the cell on relaxing, so there are no values.", "With no defect, this host traps two holes in HSE06 as an O–O bond, and this level is little deeper than that, if at all. "]}, "run_times": ["HSE06 relaxation and search for lower electronic states in our DFT code, 3 runs (144 atoms): 33 to 62 s each on one H100.", "HSE06 in our DFT code: both charges' relaxations, the points of both curves, and the searches for lower electronic states (144 atoms): 363 s on one H100.", "HSE06 relaxation of the perfect supercell, and band edges in the primitive cell, in our DFT code (144 atoms): 19 s on one H200.", "HSE06 electron–phonon couplings with the band edges in our DFT code (144 atoms): 131 s on one H100.", "DD-r²SCAN in our DFT code: both charges' relaxations, the points of both curves, and the searches for lower electronic states (144 atoms): 351 s on one H100.", "DD-r²SCAN relaxation of the perfect supercell, and band edges in the primitive cell, in our DFT code (144 atoms): 17 s on one H200.", "HISS in our DFT code: both charges' relaxations, the points of both curves, and the searches for lower electronic states (144 atoms): 352 s on one H100.", "HISS relaxation of the perfect supercell, and band edges in the primitive cell, in our DFT code (144 atoms): 49 s on one H200.", "r²SCAN in our DFT code: both charges' relaxations, the points of both curves, and the searches for lower electronic states (144 atoms): 1,230 s on 32 vCPUs (AMD EPYC 9755).", "r²SCAN relaxation of the perfect supercell, and band edges in the primitive cell, in our DFT code (144 atoms): 20 s on 32 vCPUs (AMD EPYC)."]}